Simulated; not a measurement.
{"formula": "LaYNi2", "space_group": "Pmc2_1", "property": "relaxed structure and formation energy", "method": {"name": "r²SCAN", "program": "dft", "known_error": "On alloys and other crystals with few anions or none in our tests, it missed measured formation enthalpies by 0.05 eV per atom and volumes by 1.5% on average. Its competing phases and elements may have used any of our builds. Put on one zero, their energies agreed within 0.13 meV per atom in nine of ten, but about one magnetic run in fifty ended in another state."}, "notes": ["A learned potential took the relaxation's first steps, and DFT finished it. No distortion of lower symmetry was looked for, except any that an order of spins or orbitals brings, so the crystal may be unstable against one.", "The hull is built from a list of measured and predicted phases of these elements, in the same method. Most of those were relaxed by a learned potential and then loosely by DFT, which in a few left the potential's cell as it was.", "In our tests the cohesive energies of 22 transition metals missed by 0.4 eV per atom on average, and a compound carries its elements' errors in proportion.", "The states at the Fermi level are averaged over about 0.1 eV.", "A label such as Ni1 counts that element's sites, in the structure's order.", "The formation energy is relative to double hcp La, hcp Y (ferromagnetic in r²SCAN, unlike the real metal; the moments lower that metal by about 40 meV per Y atom) and ferromagnetic fcc Ni."], "values": {"formation_energy_eV_per_atom": -0.298, "energy_above_hull_meV_per_atom": 21, "cohesive_energy_eV_per_atom": 4.64, "band_gap_eV": 0.0, "states_at_fermi_level_per_eV_per_atom": 0.66, "unenhanced_sommerfeld_coefficient_mJ_per_K2_per_mol_of_atoms": 1.55, "density_g_per_cm3": 6.75, "volume_Å3_per_atom": 21.22, "magnetic_order": "none", "dimensions_of_bonding": 3, "is_polar": true, "nearest_neighbours_Å": {"Ni–Ni": 2.62, "Y–Ni": 2.82, "La–Ni": 2.88}, "neighbours": {"La": "7 Ni at 2.88 to 3.02 Å, 6 Y (2 at 3.61, 2 at 3.64 and 2 at 3.68 Å) and 2 La at 3.80 Å", "Y": "7 Ni at 2.82 to 3.02 Å and 6 La (2 at 3.61, 2 at 3.64 and 2 at 3.68 Å)", "Ni1": "2 Ni at 2.62 Å, 3 La (1 at 2.88 and 2 at 2.93 Å) and 4 Y (2 at 2.95 and 2 at 2.98 Å)", "Ni2": "2 Ni at 2.62 Å, 3 Y (1 at 2.82, 1 at 2.85 and 1 at 3.02 Å) and 4 La (2 at 2.98 and 2 at 3.02 Å)"}, "shortest_distances_of_other_pairs_Å": {"Y–Y": 3.79}, "lowest_mixture_of_other_formulas": [{"formula": "LaNi", "space_group": "Cmcm", "share_of_atoms": 0.5, "formation_energy_eV_per_atom": -0.264, "structure_is_from": "the Materials Project"}, {"formula": "YNi", "space_group": "Pnma", "share_of_atoms": 0.5, "formation_energy_eV_per_atom": -0.374, "structure_is_from": "the Materials Project"}], "energy_above_that_mixture_meV_per_atom": 21}, "structure": {"cell": {"a": 4.372, "b": 5.444, "c": 7.133}, "sites": [["La", "2a", 0, 0.1204, 0], ["Y", "2b", 0.5, 0.3834, 0.363], ["Ni", "2a", 0, 0.3839, 0.6414], ["Ni", "2b", 0.5, 0.1364, 0.7156]], "relaxed_in": "r²SCAN", "before_relaxation": {"source": "a guess, made by putting other elements into another crystal's structure, and relaxing or resizing it with learned potentials", "space_group": "Pmc2_1", "cell": {"a": 4.172, "b": 5.61, "c": 7.326}, "sites": [["La", "2a", 0, 0.118, 0], ["Y", "2b", 0.5, 0.3862, 0.3635], ["Ni", "2a", 0, 0.3796, 0.6435], ["Ni", "2b", 0.5, 0.1426, 0.7135]]}}, "notes_on_the_results": {"notes": ["Another structure of this formula, one from Alexandria in space group Amm2, lies 5 meV per atom below the crystal, which counts as a tie, and has nearly the same volume.", "No lower state came from starting with parallel spins."]}, "run_times": {"relaxation_and_ground_state": ["The learned potential PET-OMat, first guess at the structure, which DFT may not use (8 atoms): 10 s on 4 vCPUs (AMD EPYC).", "r²SCAN single point, 5 runs (8 atoms): from 15 s (200 k-points, light settings) to 38 s (540 k-points) on 4 vCPUs, summing to 2.1 min.", "r²SCAN relaxation (8 atoms, 240 k-points, 6 steps): 16 s on 16 vCPUs (Intel Xeon).", "r²SCAN single point with band energies (8 atoms, 280 k-points, bands at 240 k-points): 15 s on 16 vCPUs (Intel Xeon).", "Together these used 17 vCPU-minutes."]}}